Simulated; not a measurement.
{"formula": "Hf3O3N2", "space_group": "Cm", "property": "Bader charges", "method": {"name": "r²SCAN, with Bader's analysis of the density", "program": "our DFT code", "known_error": "In our tests on over 100 crystals, our DFT code's and VASP's mean charges of an element differed by 0.01 e in the median, and by about 0.3 e at most, in perchlorates, where our DFT code's match a calculation with all the electrons."}, "notes": ["Sites are numbered by element in the order of the structure's list, and are given only where an element's atoms differ by 0.05 e or more.", "A Bader charge is not an oxidation state: in a salt it's usually smaller, and in an alloy it also counts how the atoms share the space.", "Our own script averages the atoms' charges, and gives any maximum of the density on a bond between two like atoms of a non-metal or metalloid to those atoms.", "The values leave out spin–orbit coupling.", "The remaining notes are on the crystal's structure and ground state.", "The gap in r²SCAN is typically 20 to 30% too narrow, by our tests."], "caution": "The crystal's structure or ground state is in some doubt; see the notes after the results.", "structure": {"cell": {"a": 10.465, "b": 4.037, "c": 10.541, "beta": 90.37}, "sites": [["Hf", "2a", 0, 0, 0], ["Hf", "2a", 0.0023, 0, 0.378], ["Hf", "2a", 0.0527, 0, 0.6809], ["Hf", "2a", 0.6686, 0, 0.1891], ["Hf", "2a", 0.7135, 0, 0.5004], ["Hf", "2a", 0.7164, 0, 0.8716], ["O", "2a", 0.1076, 0, 0.1846], ["O", "2a", 0.1689, 0, 0.866], ["O", "2a", 0.8147, 0, 0.3211], ["O", "2a", 0.8191, 0, 0.0563], ["O", "2a", 0.9043, 0, 0.5531], ["O", "2a", 0.9083, 0, 0.8248], ["N", "2a", 0.1591, 0, 0.5114], ["N", "2a", 0.5565, 0, 0.3553], ["N", "2a", 0.5621, 0, 0.0102], ["N", "2a", 0.6225, 0, 0.6931]], "relaxed_in": "r²SCAN", "starting_structure": "a calculated one from the Alexandria database"}, "values": {"mean_charges_e": {"Hf": 2.59, "O": -1.39, "N": -1.8}, "charges_of_unlike_sites_e": {"Hf1": 2.6, "Hf2": 2.56, "Hf3": 2.56, "Hf4": 2.63, "Hf5": 2.54, "Hf6": 2.62, "O1": -1.42, "O2": -1.41, "O3": -1.37, "O4": -1.37, "O5": -1.36, "O6": -1.38}, "mean_basin_volumes_Å3": {"Hf": 10.7, "O": 15.7, "N": 16.0}}, "ground_state": {"method": "r²SCAN", "program": "our DFT code", "energy_above_hull_meV_per_atom": 20, "magnetic_order": "none"}, "notes_on_the_results": {"notes": ["The remaining notes are on the crystal's structure and ground state.", "The crystal lies 20 meV per atom above another structure of this formula, one from our own calculations in space group Cmc2_1."]}, "run_times": {"this_property": ["Our DFT code, r²SCAN single point with Bader charges (16 atoms, 180 k-points): 19 s on 16 vCPUs (AMD EPYC)."]}}